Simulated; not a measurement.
{"formula": "SmCd2", "space_group": "P6/mmm", "property": "relaxed structure and formation energy", "method": {"name": "r²SCAN", "program": "our DFT code", "known_error": "On compounds of trivalent lanthanides with 4f in the core in our tests, it missed measured volumes by 1.5% and five formation enthalpies by 0.1 eV per atom on average. Its competing phases and elements may have used one too. Put on one zero, their energies agreed within 0.13 meV per atom in nine of ten, but about one magnetic run in fifty ended in another state."}, "notes": ["The hull is built from a list of measured and predicted phases of these elements, in the same method. Most of those were relaxed by a learned potential and then loosely by DFT, which in a few left the potential's cell as it was.", "The states at the Fermi level are averaged over about 0.1 eV.", "Our list of phases has no other structure of this formula, so none was compared.", "Sm is calculated as trivalent, with its 4f electrons held in the core, so their moment and levels are left out. Its PAW file is pslibrary's, regenerated with an added f projector that was set by agreement with VASP."], "caution": "Some of these results are doubtful; see the notes after them.", "values": {"formation_energy_eV_per_atom": -0.395, "energy_above_hull_meV_per_atom": 0, "band_gap_eV": 0.0, "states_at_fermi_level_per_eV_per_atom": 0.71, "unenhanced_sommerfeld_coefficient_mJ_per_K2_per_mol_of_atoms": 1.67, "density_g_per_cm3": 8.28, "volume_Å3_per_atom": 25.1, "magnetic_order_without_4f_moments": "ferromagnetic", "kind_of_order_is_decided_in_this_method": false, "net_moment_without_4f_moments_μB_per_formula_unit": 0.24, "dimensions_of_bonding": 3, "is_polar": false, "nearest_neighbours_Å": {"Cd–Cd": 2.86, "Sm–Cd": 3.36}, "neighbours": {"Sm": "12 Cd at 3.36 Å and 2 Sm at 3.54 Å", "Cd": "5 Cd (3 at 2.86 and 2 at 3.54 Å) and 6 Sm at 3.36 Å"}, "lowest_mixture_of_other_formulas": [{"formula": "SmCd3", "space_group": "P6_3/mmc", "share_of_atoms": 0.667, "formation_energy_eV_per_atom": -0.35, "structure_is_from": "the Materials Project"}, {"formula": "SmCd", "space_group": "Pm-3m", "share_of_atoms": 0.333, "formation_energy_eV_per_atom": -0.376, "structure_is_from": "the Materials Project"}], "energy_above_that_mixture_meV_per_atom": -37}, "measured": ["Measured at an unlisted temperature, in space group P-3m1: a = 4.979 Å and c = 3.458 Å (Iandelli and Palenzona, Journal of the Less-Common Metals 15, 273, 1968; COD 1524583). The relaxed volume is 1.4% larger. The relaxed crystal is more symmetric than the measured one: its cell's shape differs by strains of up to 2.0%, and its atoms are displaced by up to 0.24 Å.", "Measured on SmCd2 (P-3m1): volume 24.75 Å³/atom (diffraction)."], "structure": {"cell": {"a": 4.953, "c": 3.544}, "sites": [["Sm", "1a", 0, 0, 0], ["Cd", "2d", "1/3", "2/3", 0.5]], "relaxed_in": "r²SCAN", "before_relaxation": {"source": "a measured one from the Crystallography Open Database", "space_group": "P-3m1", "cell": {"a": 4.979, "c": 3.458}, "sites": [["Sm", "1a", 0, 0, 0], ["Cd", "2d", "1/3", "2/3", 0.43]]}}, "notes_on_the_results": {"notes": ["DFT reaches this structure both by itself and after a learned potential has taken the relaxation's first steps. No distortion of lower symmetry was looked for, except any that an order of spins or orbitals brings, so the crystal may be unstable against one.", "Its only moments lie outside the 4f shells of Sm. The real crystal's order would be set by the 4f moments, which are left out.", "The crystal's relaxation began in space group P-3m1 with 3 atoms in the primitive cell, and ended within 0.03 Å of the higher symmetry of space group P6/mmm.", "The formation energy is relative to rhombohedral Sm (with weak antiferromagnetic 5d moments in r²SCAN; another order or stacking of that metal may lie slightly lower) and hcp Cd.", "Formation energies here have false steps from one lanthanide to the next. The energy above the hull mostly cancels these steps. These calculations overstate the lanthanides' contraction. In our r²SCAN tests against measured cells, insulators' volumes were typically 2% too large with Pr or Nd and 1 to 2% too small with Dy to Tm, against 0.5% too large with Y, La or Lu.", "The magnetic order is undecided, since the lowest states are too close to rank with confidence. DFT often gives a metal weak moments, outside its 4f shells, that the real one lacks, so this one's may not be real."]}, "run_times": {"relaxation_and_ground_state": ["Our DFT code, r²SCAN single point, 8 runs: from 5 s (3 atoms, 480 k-points, light settings) to 21 s (6 atoms, 240 k-points, spin-polarised, light settings) on 4 vCPUs (AMD EPYC), summing to 78 s.", "Our DFT code, r²SCAN relaxation, 3 runs (3 atoms): from 8 s (243 k-points, 4 steps) to 19 s (576 k-points, spin-polarised, 6 steps) on 4 vCPUs (AMD EPYC), summing to 39 s.", "Our DFT code, r²SCAN relaxation, 2 runs (3 atoms, 3,087 k-points): 12 s (6 steps) and 23 s (spin-polarised, 5 steps) on 16 vCPUs (AMD EPYC).", "Our DFT code, r²SCAN single point with band energies (3 atoms, 3,087 k-points, bands at 326 k-points, spin-polarised): 16 s on 16 vCPUs (AMD EPYC).", "Together these used 21 vCPU-minutes."]}}